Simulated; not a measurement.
{"formula": "Ca3Zn2In", "space_group": "P4/mmm", "property": "optical response and colour of a metal", "method": {"name": "r²SCAN", "program": "dft", "known_error": "In our tests on 21 metals, its reflectance near 633 nm missed the measured one by 4 percentage points in the median, but by 19 to 28 in copper, TiN and AuAl₂, and in an earlier test by 38 in VN."}, "notes": ["The spectrum is that of independent particles, without local fields or spin–orbit coupling. The free electrons' damping isn't calculated, but taken as 0.1 eV. The transitions between bands are smeared by 0.1 eV, and their lifetimes, which would smooth peaks and dips, are left out.", "A reflectance is a flat surface's at normal incidence, and the colour is that of its mirror reflection in daylight. They and ε are means over polarisations. The film is free-standing and has that mean ε, and the sunlight is AM1.5G. The sphere is far smaller than the wavelength, and a value for a range is a mean over photon energy. The dip is the lowest clear local minimum from 390 to 750 nm, and its place is only rough.", "The lowest plasmon is taken as the first energy at which ε₁ rises through zero with an ε₂ under 2, or under 5 if that zero is sharp. The strongest peak of energy loss can lie far higher. Over 8 eV ε₁ often grazes zero, so the plasmon can be many eV wide, and another zero could have counted. Its energy hasn't been tested against measurement."], "values": {"unscreened_plasma_energy_of_free_electrons_eV": 5.85, "least_unscreened_plasma_energy_over_polarisations_eV": 5.22, "polarisation_of_plasmon_and_onset": "across c", "lowest_plasmon_eV": 11.52, "interband_onset_eV": null, "reflectance_percent": {"450 nm": 58, "550 nm": 56, "633 nm": 53, "650 nm": 54}, "permittivity_at_633_nm": {"ε1": -4.2, "ε2": 11}, "dip_in_reflectance": {"wavelength_nm": 620, "reflectance_percent": 53}, "interband_ε2": {"0.5 eV": 42, "0.75 eV": 22, "1 eV": 9.7, "1.25 eV": 7.1, "1.5 eV": 8.0, "2 eV": 11, "3 eV": 6.3, "5 eV": 4.2}, "plasmonic_quality_−ε1/ε2_at_633_nm": 0.39, "colour_CIELAB": {"L*": 79, "a*": -1, "b*": -3, "C*": 3}, "sunlight_absorbed_by_an_opaque_piece_percent": 32, "daylight_through_a_10_nm_film_percent": 35, "width_of_hyperbolic_range_eV": 0.0, "absorption_of_a_small_sphere_in_water_um2_per_um3": {"400 to 700 nm": 28, "700 to 1350 nm": 7.3}, "mean_interband_ε2_from_800_to_2500_nm": 15}, "structure": {"cell": {"a": 3.689, "c": 11.327}, "sites": [["Ca", "1a", 0, 0, 0], ["Ca", "2g", 0, 0, 0.3181], ["Zn", "2h", 0.5, 0.5, 0.1609], ["In", "1d", 0.5, 0.5, 0.5]], "relaxed_in": "r²SCAN", "starting_structure": "a calculated one from the Alexandria database"}, "ground_state": {"method": "r²SCAN", "program": "dft", "energy_above_hull_meV_per_atom": 41, "magnetic_order": "none"}, "notes_on_the_results": {"notes": ["The free electrons' plasma energy is 5.85 eV (6.1 across c and 5.2 along c). The plasmon is given for light polarised across c, where the crystal conducts best. With the transitions between bands, the lowest plasmon lies at 11.52 eV, where that polarisation's ε₁ rises through zero and ε₂, with the free electrons' part, is 0.21.", "Up to 8 eV, the mean ε₂ of the transitions between bands has local peaks of 12 at 2.2 eV and 3.1 at 7.4 eV. For light polarised across c, the ε₂ of the transitions between bands is already over 1 at 0.3 eV, the lowest energy that is looked at, so no onset is given. A clear window, in which it stays under 1 just above the plasmon, is looked for only where the plasmon lies under 5 eV.", "At 633 nm, depending on the polarisation, it reflects 52% across c and 56% along c, a contrast of 4 points.", "The absorption of a small sphere of it in water has no strong, clear peak between 0.5 and 5 eV, but rises to 127 μm² per μm³ by 5 eV. The sphere's plasmon needs ε₁ near −3.5 and a small ε₂."]}, "run_times": {"this_property": ["r²SCAN single point with independent-particle optics (6 atoms, 392 k-points, 95 bands, k·p interpolation between the k-points): 63 s on 4 vCPUs (AMD EPYC)."]}}